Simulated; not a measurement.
{"property": "XPS core-level shifts at a defect", "host": "monoclinic ZrO₂", "formula": "ZrO2", "space_group": "P2_1/c", "defect": "Pd on a site of Zr", "symbol": "Pd_Zr(-2)", "charge": -2, "series": ["Core-level shifts of the host's atoms around a guest on a site of Zr in monoclinic ZrO₂"], "method": "Every value is calculated by DFT, and not measured, in the plane-wave PAW program VASP 6.6.1. The cell has 144 sites, on a lattice from r²SCAN in our DFT code, with one mean-value k-point, a cutoff of 410 eV and the PAW files O, Pd and Zr_sv. The start is the lowest state of this charge in an earlier search of many sites, shapes and spins, in r²SCAN and HSE06. Its relaxation is in the meta-GGA r²SCAN, as a closed shell. That state's bonds, charges and core levels are used to choose at most three atoms, within 5.5 Å of the defect. On that structure, r²SCAN, the screened hybrid HSE06 and the GGA PBEsol give each one's binding energy as the difference of two total energies (ΔSCF), without and with a whole core hole. Its electron leaves the cell, the valence electrons relax, and the atoms and the other core electrons are held. The hole has no spin, and there is no spin–orbit coupling. Such an energy holds a constant of the PAW file, so only its shift is given, from a reference in the same supercell. Our own code aligns each cell with the perfect one by its far atoms' core levels, and takes out the potential of a charged defect's images, as Kumagai and Oba's point charges (Phys. Rev. B 89, 195205) in the crystal's calculated static permittivity. Bader charges are from critic2, with the smooth valence density summed in the whole density's basins, so they can differ from all-electron ones. The warm-ups start from neutral atoms' density, which in a charged cell draws a harmless warning from VASP's mixer (BRMIX).", "definitions": "A positive shift is to a higher binding energy. It's that between two peaks of one sample, with one Fermi level, in the limit of few defects. A defect that moves the Fermi level also moves all the peaks together, which isn't counted. A charged defect's own potential is counted, with no screening by free carriers or by a nearby defect of the other sign. The initial-state part is from the Kohn–Sham core level in the ground state, and the screening part is the rest, which is negative where the electrons screen the hole better than at the reference. The final state is the one that an SCF with a closed shell reached, and there are no satellites, widths or intensities. Few atoms lie beside a dilute defect, so a shift doesn't show that its peak could be seen. A small v is a vacancy.", "lab_check": "This method missed its lab check, whose mark was a mean miss of 25%. On 36 shifts of a host's atom with one or two known bonds changed, r²SCAN's mean miss was 0.63 eV, or 56% of the measured shifts' mean size (59% in HSE06 and 52% in PBEsol). Of the 34 that were measured at 0.3 eV or more, it gave 33 the right sign and 1 almost no shift, but it gave the smaller shift of Si–H in silicon the wrong sign. All are lines of O, C, Si, Ge or As, so no metal's line was checked, and none was measured at a lone defect in a bulk crystal. They are of the same bond at a surface, at an interface or in a film, where its strain, screening and charge differ. Our shift was too large in 13 of the 14 where our defect was charged (mostly O–H), and too small in 15 of the 22 where it was neutral. On 6 shifts between two forms of a guest, mostly in heavily doped or implanted samples, r²SCAN's mean miss was 2.55 eV (89%), with every sign right. Most of that miss is from two shifts in SiO₂ between forms of opposite charge, which it made about 2.5 times too large.", "known_error": "In our tests in r²SCAN, a cell about twice as large moved 35 shifts at 16 charged defects by a mean 0.02 eV (1.5% of their mean size) and at most 0.08, and 12 shifts at 6 neutral ones by a mean 0.04 eV (6%) and at most 0.15, at a deep defect in silicon. A cutoff of 600 eV with harder PAW files for the light elements moved 20 shifts by a mean 0.01 eV (0.7%). Like atoms' core levels in the perfect cells differ by up to 0.04 eV, and mostly by under 0.01, so a shift of under 0.1 eV means little. Searching 47 defects again, with three times the random moves, found a state that was over 0.1 eV lower at 5 of their 154 stable charges (3%), all in oxides.", "notes": ["Pd's own line isn't given, as this defect is the reference for Pd's other forms in this crystal."], "lines": [{"line": "O 1s", "atom": "O2", "which": "the O whose bonds the defect changes most, or one of several such, which is on or near a site of its own, 2.0 Å from the nearest part of the defect", "neighbours_in_r²SCAN": "1 Pd at 1.97 Å and 2 Zr at 2.00 to 2.15 Å", "Bader_charge_in_r²SCAN_e": -1.16, "against": "the line of O on the same kind of site in the perfect crystal", "shift_eV": {"r²SCAN": -0.4, "HSE06": -0.43, "PBEsol": -0.33}, "shift_from_the_mean_line_of_all_its_sites_eV": {"r²SCAN": -0.62, "HSE06": -0.67, "PBEsol": -0.55}, "agreement_between_methods": "The three methods agree on the sign. They span 0.10 eV, or 26% of their mean size.", "parts_in_r²SCAN_eV": {"initial_state": -0.15, "screening": -0.25}, "alignment_and_images_included_in_r²SCAN_eV": -0.36, "reference_sites_in_r²SCAN": [{"share": 0.5, "neighbours": "4 Zr at 2.15 to 2.27 Å", "Bader_charge_e": -1.36, "shift_from_the_mean_eV": 0.22}, {"is_this_atom's": true, "share": 0.5, "neighbours": "3 Zr at 2.05 to 2.16 Å", "Bader_charge_e": -1.3, "shift_from_the_mean_eV": -0.22}]}, {"line": "O 1s", "atom": "O10", "which": "of the O at and around the defect, the one with the largest initial-state shift, which is on or near a site of its own, 3.1 Å from the nearest part of the defect", "neighbours_in_r²SCAN": "3 Zr at 2.04 to 2.17 Å", "Bader_charge_in_r²SCAN_e": -1.3, "against": "the line of O on the same kind of site in the perfect crystal", "shift_eV": {"r²SCAN": -1.07, "HSE06": -1.14, "PBEsol": -1.04}, "shift_from_the_mean_line_of_all_its_sites_eV": {"r²SCAN": -0.84, "HSE06": -0.89, "PBEsol": -0.82}, "agreement_between_methods": "The three methods agree on the sign. They span 0.10 eV, or 9% of their mean size.", "parts_in_r²SCAN_eV": {"initial_state": -1.0, "screening": -0.07}, "alignment_and_images_included_in_r²SCAN_eV": -0.35, "reference_sites_in_r²SCAN": [{"is_this_atom's": true, "share": 0.5, "neighbours": "4 Zr at 2.15 to 2.27 Å", "Bader_charge_e": -1.36, "shift_from_the_mean_eV": 0.22}, {"share": 0.5, "neighbours": "3 Zr at 2.05 to 2.16 Å", "Bader_charge_e": -1.3, "shift_from_the_mean_eV": -0.22}]}, {"line": "Zr 3d", "atom": "Zr17", "which": "of the Zr at and around the defect, the one with the largest initial-state shift, which is on or near a site of its own, 4.1 Å from the nearest part of the defect", "neighbours_in_r²SCAN": "7 O at 1.96 to 2.30 Å", "Bader_charge_in_r²SCAN_e": 2.63, "against": "the line of Zr in the perfect crystal", "shift_eV": {"r²SCAN": -0.67, "HSE06": -0.7, "PBEsol": -0.65}, "agreement_between_methods": "The three methods agree on the sign. They span 0.05 eV, or 7% of their mean size.", "parts_in_r²SCAN_eV": {"initial_state": -0.64, "screening": -0.03}, "alignment_and_images_included_in_r²SCAN_eV": -0.34, "reference_sites_in_r²SCAN": [{"neighbours": "7 O at 2.05 to 2.27 Å", "Bader_charge_e": 2.66}]}], "structure_in_r²SCAN": {"shape": "One Pd lies 0.79 Å from a 7-fold site of Zr, with 4 O at 1.97 to 2.05 Å.", "largest_force_eV_per_Å": 0.03, "nearest_and_most_shifted_atoms": {"columns": "atom, x, y and z (Å from the defect's middle), Bader charge (e), and initial-state shift (eV; O 1s and Zr 3d) from its own site in the perfect crystal, or for one of the defect's own atoms from its reference", "rows": ["Pd1 0.000 0.000 0.000 +0.89 –", "O2 -0.876 -1.760 -0.107 -1.16 -0.15", "O3 1.006 1.588 0.721 -1.24 -0.14", "O4 -1.519 0.968 -0.911 -1.18 -0.15", "O5 1.461 -1.093 0.932 -1.24 +0.08", "Zr6 -0.176 -2.232 1.876 +2.63 -0.27", "O7 -0.446 -0.698 -2.861 -1.23 -0.87", "O8 1.519 1.657 -2.025 -1.29 -0.79", "O9 -1.388 -0.746 2.639 -1.31 -0.26", "O10 2.067 -1.290 -1.881 -1.30 -1.00", "Zr11 2.097 0.421 2.318 +2.65 -0.27", "O12 -1.897 1.947 1.657 -1.31 -0.28", "Zr13 -0.139 3.022 1.901 +2.65 -0.32", "Zr14 -2.086 0.354 -2.884 +2.64 -0.51", "Zr15 2.475 -2.603 -0.369 +2.66 -0.40", "Zr16 2.525 2.561 -0.362 +2.66 -0.46", "Zr17 0.738 -2.182 -3.346 +2.63 -0.64", "Zr18 2.894 0.373 -2.913 +2.67 -0.49", "Zr19 0.730 3.017 -3.350 +2.64 -0.47"]}, "primitive_cell_Å": ["5.1534 0.0000 -0.0098", "0.0000 5.2249 0.0000", "-0.8617 0.0000 5.2606"], "supercell_matrix": [[-1, -2, -1], [1, -2, 1], [-2, 1, 1]], "nearest_image_Å": 12.5}, "run_times": ["r²SCAN relaxation in VASP, with core levels and a triplet's single point (144 atoms): 1,816 s on 16 vCPUs (AMD EPYC).", "r²SCAN relaxation of the perfect cell in VASP, with core levels and Bader charges (144 atoms): 405 s on 16 vCPUs (AMD EPYC).", "r²SCAN single point in VASP, and its Bader charges in critic2, 2 runs (144 atoms): 165 to 312 s each on 16 vCPUs (AMD EPYC).", "r²SCAN single points without a core hole and with each, in VASP, from a semilocal warm-up, 3 runs (144 atoms): 577 to 930 s each on 16 vCPUs (AMD EPYC).", "HSE06 single point without a core hole, in VASP, from a semilocal warm-up, 2 runs (144 atoms): 1,042 to 1,351 s each on 16 vCPUs (AMD EPYC, Intel Xeon).", "HSE06 single point with a core hole, in VASP, from a semilocal warm-up, 6 runs (144 atoms): 1,145 to 1,519 s each on 16 vCPUs (AMD EPYC, Intel Xeon).", "PBEsol single points without a core hole and with each, in VASP, from a semilocal warm-up, 3 runs (144 atoms): 239 to 818 s each on 16 vCPUs (AMD EPYC).", "PBEsol single point without a core hole, in VASP, from a semilocal warm-up (144 atoms): 140 s on 16 vCPUs (AMD EPYC)."]}